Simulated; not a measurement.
{"formula": "Li3CuO2F2", "space_group": "Cmmm", "property": "relaxed structure and formation energy", "method": {"name": "r²SCAN", "program": "dft", "known_error": "On oxides and halides in our tests, it missed measured formation enthalpies by 0.07 eV per atom and volumes by 1% on average. Its competing phases and elements may have used any of our builds. Put on one zero, their energies agreed within 0.13 meV per atom in nine of ten, but about one magnetic run in fifty ended in another state."}, "notes": ["A learned potential took the relaxation's first steps, and DFT finished it. No distortion of lower symmetry was looked for, except any that an order of spins or orbitals brings, so the crystal may be unstable against one.", "The hull is built from a list of measured and predicted phases of these elements, in the same method. Most of those were relaxed by a learned potential and then loosely by DFT, which in a few left the potential's cell as it was.", "In our tests the cohesive energies of 22 transition metals missed by 0.4 eV per atom on average, and a compound carries its elements' errors in proportion.", "A label such as Li1 counts that element's sites, in the structure's order.", "The formation energy is relative to bcc Li, fcc Cu, O₂ molecules and F₂ molecules.", "Our list of phases has no other structure of this formula, so none was compared.", "In our tests on oxides and fluorides of Cu or Ag that is beyond divalent, the gap in r²SCAN was typically 45 to 65% narrower than HSE06's, which may itself be too wide."], "structure": {"cell": {"a": 5.614, "b": 8.971, "c": 2.73}, "sites": [["Li", "2a", 0, 0, 0], ["Li", "4f", 0.25, 0.25, 0.5], ["Cu", "2b", 0.5, 0, 0], ["O", "4h", 0.2824, 0, 0.5], ["F", "4i", 0, 0.223, 0]], "relaxed_in": "r²SCAN", "before_relaxation": {"source": "a calculated one, made by putting other elements into a structure from the Materials Project or the Crystallography Open Database and relaxing it with the learned potential PET-OMat", "space_group": "Cmmm", "cell": {"a": 5.688, "b": 9.194, "c": 2.768}, "sites": [["Li", "2a", 0, 0, 0], ["Li", "4f", 0.25, 0.25, 0.5], ["Cu", "2b", 0.5, 0, 0], ["O", "4h", 0.2834, 0, 0.5], ["F", "4i", 0, 0.2201, 0]]}}, "values": {"formation_energy_eV_per_atom": -2.19, "energy_above_hull_meV_per_atom": 36, "cohesive_energy_eV_per_atom": 4.2, "band_gap_eV": 1.2, "gap_is_direct": false, "least_direct_gap_eV": 1.38, "density_g_per_cm3": 3.73, "volume_Å3_per_atom": 8.59, "magnetic_order": "none", "dimensions_of_bonding": 3, "is_polar": false, "nearest_neighbours_Å": {"Cu–O": 1.83, "Li–F": 1.97}, "neighbours": {"Li1": "2 F at 2.00 Å and 4 O at 2.09 Å [LiF₂O₄ octahedron, angles 81 to 99°]", "Li2": "4 F at 1.97 Å and 2 O at 2.25 Å [LiF₄O₂ octahedron, angles 86 to 94°]", "Cu": "4 O at 1.83 Å and 2 F at 2.49 Å [CuO₄ square, angles 84 to 96°]", "O": "2 Cu at 1.83 Å (96° apart) and 4 Li (2 at 2.09 and 2 at 2.25 Å)", "F": "5 Li (4 at 1.97 and 1 at 2.00 Å) and 1 Cu at 2.49 Å"}, "shortest_distances_of_other_pairs_Å": {"Li–Li": 2.73, "Cu–Cu": 2.73, "Li–Cu": 2.81}, "lowest_mixture_of_other_formulas": [{"formula": "LiF", "space_group": "Fm-3m", "share_of_atoms": 0.5, "formation_energy_eV_per_atom": -3.171, "structure_is_from": "the Materials Project"}, {"formula": "LiCuO2", "space_group": "P2_1/c", "share_of_atoms": 0.5, "formation_energy_eV_per_atom": -1.28, "structure_is_from": "OQMD"}], "energy_above_that_mixture_meV_per_atom": 36}, "notes_on_the_results": {"notes": ["Through its 4 O and 2 F, Li1 shares edges with 10 Li and 2 Cu, and corners with 6 Cu. Through its 2 O and 4 F, Li2 shares edges with 8 Li and 4 Cu, and corners with 6 Li (Li–F/O–Li 166 to 171°). Through its 4 O and 2 F, Cu shares edges with 10 Li and 2 Cu, and corners with 6 Li.", "No lower state came from starting with parallel or opposed spins.", "The band gap is indirect, from the zone-boundary point k = (0, 1, 0.5) to a point near k = (0.47, 0.47, 0.31). The least direct gap lies at a point near k = (0.53, 0.03, 0.5). Here k is in the reciprocal axes of the conventional cell."]}, "run_times": {"relaxation_and_ground_state": ["The learned potential PET-MAD, first guess at the structure, which DFT may not use (8 atoms): 10 s on 4 vCPUs (Intel Xeon).", "r²SCAN single point, 4 runs: from 7 s (8 atoms, 144 k-points, light settings) to 12 s (8 atoms, 540 k-points) on 4 vCPUs (Intel Xeon), summing to 40 s.", "r²SCAN relaxation (8 atoms, 144 k-points, 7 steps): 13 s on 4 vCPUs (Intel Xeon).", "r²SCAN single point with band energies, 3 runs (8 atoms, 144 k-points): from 9 s (bands at 48 k-points) to 12 s (bands at 162 k-points) on 4 vCPUs (Intel Xeon), summing to 30 s.", "Together these used 6.2 vCPU-minutes."]}}